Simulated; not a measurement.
{"formula": "Y3BeCrS7", "space_group": "P6_3", "property": "band gap and magnetic moments under pressure", "method": {"name": "r²SCAN, from cells of slightly less and more volume with the shape and atoms relaxed, at 0 K", "program": "dft", "known_error": "In our tests of r²SCAN on nine mostly stiff crystals without moments, the gap's dE/d ln V was on average 1.0 eV from the measured one and its dE/dP 7 meV per GPa, though a soft crystal's error per GPa can be many times that, and those tests say nothing of a magnet's slopes."}, "notes": ["The remaining notes are on the crystal's structure and ground state.", "r²SCAN can choose the wrong magnetic order, or give one to a crystal that really has none."], "caution": "The crystal's structure or ground state is in some doubt; see the notes after the results.", "values": {"gap_slope_with_pressure_meV_per_GPa": -50.1, "gap_slope_with_log_volume_eV": 2.92, "least_direct_gap_slope_with_log_volume_eV": 3.0, "log_moment_slope_with_log_volume": 0.19, "hydrostatic_bulk_modulus_GPa": 58.2}, "structure": {"cell": {"a": 9.592, "c": 6.021}, "sites": [["Y", "6c", 0.1534, 0.3952, 0], ["Be", "2b", "1/3", "2/3", 0.4135], ["Cr", "2a", 0, 0, 0.3311], ["S", "2b", "1/3", "2/3", 0.7634], ["S", "6c", 0.0957, 0.2266, 0.5875], ["S", "6c", 0.1017, 0.5806, 0.279]], "relaxed_in": "r²SCAN", "starting_structure": "a calculated one from the Materials Project"}, "ground_state": {"method": "r²SCAN", "program": "dft", "energy_above_hull_meV_per_atom": 48, "band_gap_eV": 1.47, "magnetic_order": "antiferromagnetic"}, "notes_on_the_results": {"notes": ["With 2% less and more volume (steps of 0.02 in ln V), and the shape and atoms relaxed, in the same magnetic order, the pressure changes by +1.26 and −1.07 GPa, which is a bulk modulus of 58.2 GPa. Each 1% of volume changes a by 0.38% and c by 0.23%.", "The r²SCAN gap changes by −56 meV when squeezed and by +61 meV when stretched, so dE/d ln V is 2.92 eV and dE/dP is −50.1 meV per GPa.", "The least direct gap changes by −57 meV when squeezed and by +63 meV when stretched, so its dE/d ln V is 3.00 eV and its dE/dP is −51.6 meV per GPa.", "The integral of the spin density's size, which is 0.28 μB per atom, changes by −0.40% when squeezed and by +0.37% when stretched, so d ln m/d ln V is 0.19.", "The remaining notes are on the crystal's structure and ground state.", "Without a U, the gap in r²SCAN of a compound with moments on an open d shell can be several times too narrow."]}, "run_times": {"this_property": ["r²SCAN relaxation in a fixed cell, 5 runs (24 atoms, 96 k-points, spin-polarised): from 51 s (3 steps) to 94 s (4 steps) on 16 vCPUs, summing to 6.5 min.", "r²SCAN single point with band energies, 3 runs (24 atoms, 96 k-points, bands at 41 k-points, spin-polarised): 42 to 46 s each on 16 vCPUs (AMD EPYC), summing to 2.2 min.", "Together these used 2.3 vCPU-hours."]}}